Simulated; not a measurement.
{"formula": "Cs3ReCl8", "space_group": "P6_3mc", "property": "electric field gradients and quadrupole couplings", "method": {"name": "r²SCAN+rVV10", "program": "dft", "known_error": "In our tests on 74 crystals, none a known magnet or with a U, 83 quadrupole couplings lay typically 10% from the measured ones, but small ones can be far off, and in four salts with nearly degenerate d orbitals Fe's Mössbauer splittings were mostly 1.6 to 3 times too large."}, "notes": ["The gradients are for atoms at rest. Vzz is the tensor's principal value of largest size. A coupling is the size of eQVzz/h, for the isotope's tabulated quadrupole moment Q (Stone, IAEA, INDC(NDS)-0833, 2021). A site's number counts its element's sites in the structure's order. The gradients are calculated with harder PAW data than usual, which can change the gradients at elements other than Re by about a tenth.", "Spin–orbit coupling is left out, which can move the gradients at and beside Re. In our tests it moved some heavy elements' by next to nothing, and Bi's in Bi₂Se₃ by over half.", "The gradients are those of the magnetic state, whose order, uneven filling of the orbitals or slight distortion can give a site a gradient or an asymmetry that the structure's symmetry forbids. Where it makes a site's atoms differ, the largest is given. An NQR line leaves out the hyperfine field of that order, which would split it.", "The remaining notes are on the crystal's structure and ground state.", "The ground state's two gaps alone don't show whether spin–orbit coupling has inverted the bands.", "Without a U, the gap in r²SCAN+rVV10 of a compound with moments on an open d shell can be several times too narrow.", "The magnetic orders were compared without spin–orbit coupling, which is strong on Re, and can change which is lowest.", "r²SCAN+rVV10 can choose the wrong magnetic order, or give one to a crystal that really has none."], "caution": "The crystal's structure or ground state is in some doubt; see the notes after the results.", "structure": {"cell": {"a": 9.997, "c": 8.815}, "sites": [["Cs", "6c", 0.1532, 0.8468, 0], ["Re", "2b", "1/3", "2/3", 0.4455], ["Cl", "2a", 0, 0, 0.2524], ["Cl", "2b", "1/3", "2/3", 0.9248], ["Cl", "6c", 0.2246, 0.7754, 0.601], ["Cl", "6c", 0.4437, 0.5563, 0.2944]], "relaxed_in": "r²SCAN+rVV10", "starting_structure": "a calculated one from the Alexandria database"}, "values": {"sites": {"Cs": {"Vzz_1e21_V_per_m2": -10.1, "asymmetry": 0.25, "isotope": "133Cs", "quadrupole_coupling_size_MHz": 0.839, "highest_NQR_line_MHz": 0.179}, "Re": {"Vzz_1e21_V_per_m2": 20.3, "asymmetry": 0.0, "Vzz_axis": "along c", "isotope": "187Re", "quadrupole_coupling_size_MHz": 951, "highest_NQR_line_MHz": 285}, "Cl1": {"Vzz_1e21_V_per_m2": -0.54, "asymmetry": 0.0, "isotope": "35Cl", "quadrupole_coupling_size_MHz": 1.06, "highest_NQR_line_MHz": 0.532}, "Cl2": {"Vzz_1e21_V_per_m2": 10.4, "asymmetry": 0.0, "isotope": "35Cl", "quadrupole_coupling_size_MHz": 20.6, "highest_NQR_line_MHz": 10.3}, "Cl3": {"Vzz_1e21_V_per_m2": 14.3, "asymmetry": 0.41, "isotope": "35Cl", "quadrupole_coupling_size_MHz": 28.2, "highest_NQR_line_MHz": 14.5}, "Cl4": {"Vzz_1e21_V_per_m2": 14.3, "asymmetry": 0.23, "isotope": "35Cl", "quadrupole_coupling_size_MHz": 28.2, "highest_NQR_line_MHz": 14.2}}}, "ground_state": {"method": "r²SCAN+rVV10", "program": "dft", "energy_above_hull_meV_per_atom": 83, "magnetic_order": "ferromagnetic", "kind_of_order_is_decided_in_this_method": false}, "notes_on_the_results": {"notes": ["By Löwdin's projections, Re's d orbitals hold 5.21 electrons, and dxy + dx²−y² − (dxz + dyz)/2 − dz² is +0.30, with z along the axis of Vzz. These counts move charge from anions to cations, so they compare only between sites with like neighbours, and to about 0.03 electron. A positive imbalance makes Vzz more positive, but uneven p orbitals, which aren't counted, often outweigh it.", "The remaining notes are on the crystal's structure and ground state.", "The magnetic order is undecided, since the lowest states are too close to rank with confidence."]}, "run_times": {"this_property": ["r²SCAN+rVV10 single point with electric field gradients (24 atoms, 80 k-points, spin-polarised, 800 eV cutoff): 3.4 min on 16 vCPUs (Intel Xeon).", "r²SCAN+rVV10 single point (24 atoms, 80 k-points, spin-polarised): 90 s on 16 vCPUs (Intel Xeon).", "Together these used 78 vCPU-minutes."]}}